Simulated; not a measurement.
{"formula": "Ti3Ge", "space_group": "Pm-3m", "property": "orbital make-up of the electronic states", "method": {"name": "r²SCAN, with Löwdin's projections of the states", "program": "our DFT code", "known_error": "In our tests on 61 crystals, our DFT code and VASP agreed within 0.05 eV on a centre and 1 point on a share nine times in ten, but another choice of orbitals often changes a share by 10 to 60% of itself, and typically moves a centre by 0.1 eV, or by 0.3 for an early metal's d and 0.7 for a metal's p."}, "notes": ["Our DFT code projects the states on free atoms' orbitals, made orthogonal by Löwdin's method, and our own script averages over energy, so counts and shares are approximate.", "A shell's centre is the mean energy of the middle 80% of its filled states, over all its element's atoms, and its marks are the means around their 10% and 90% points. Its count includes its share of the bonds, so a formally empty shell has one too.", "Energies are from the Fermi level, and states are counted down to −17 eV. A shell may have gaps between its marks, so its centre is a mean and needn't be a level. Weight in a distant band can pull a mark far out, and the centre too.", "Densities of states are of both spins, and are converged to about 5%, except beside narrow peaks and in dips. Those at the Fermi level are averaged over about 0.1 eV, so beside a steep edge they take in its tail.", "The rest of the states lies in shells that aren't named, such as most elements' outer s, or in no orbital, as between the atoms. Most metals' empty p shells aren't projected on, so their neighbours' counts and shares take in part of that weight."], "caution": "The crystal's structure or ground state is in some doubt; see the notes after the results.", "values": {"filled_shells": {"Ti 3d": {"electrons_per_atom": 3.0, "centre_eV": -1.42, "lower_mark_eV": -3.7, "upper_mark_eV": -0.3}, "Ge 4s": {"electrons_per_atom": 1.4, "centre_eV": -9.43, "lower_mark_eV": -10.1, "upper_mark_eV": -7.4}, "Ge 4p": {"electrons_per_atom": 3.4, "centre_eV": -3.41, "lower_mark_eV": -4.9, "upper_mark_eV": -1.6}}, "states_at_the_fermi_level_per_eV_per_atom": 0.84, "mean_states_per_eV_per_atom_in_ranges_from_the_fermi_level": {"−1.5 to 0 eV": 0.97, "−0.3 to 0 eV": 0.85, "0 to 0.3 eV": 1.44, "0 to 1.5 eV": 0.84}, "shares_at_the_fermi_level_percent": {"Ti 3d": 81, "Ge 4p": 8, "the rest": 10}, "states_at_the_fermi_level_per_eV_per_atom_of_its_element": {"Ti 3d": 0.91, "Ge 4s": 0.012, "Ge 4p": 0.27}}, "structure": {"cell": {"a": 3.997}, "sites": [["Ti", "3c", 0, 0.5, 0.5], ["Ge", "1a", 0, 0, 0]], "relaxed_in": "r²SCAN", "starting_structure": "a calculated one from the Open Quantum Materials Database"}, "ground_state": {"method": "r²SCAN", "program": "our DFT code", "energy_above_hull_meV_per_atom": 89, "magnetic_order": "none"}, "notes_on_the_results": {"notes": ["Within 1.5 eV of the Fermi level the density of states, per eV and atom and averaged over about 0.1 eV, is highest (1.65) at +0.20 eV. It stays above half of that from −0.03 to +0.62 eV. Within 1.5 eV of the Fermi level it is lowest (0.20) at +0.95 eV.", "The remaining notes are on the crystal's structure and ground state.", "Another structure of this formula, one built by analogy in space group P4_2/n, lies 83 meV per atom below the crystal.", "Another structure of this formula, one from the Materials Project in space group I-4, lies 73 meV per atom below the crystal."]}, "run_times": {"this_property": ["Our DFT code, r²SCAN single point with density of states (4 atoms, 9×9×9 k-mesh, 17×17×17 k-mesh for the density of states): 17 s on 4 vCPUs (Intel Xeon)."]}}